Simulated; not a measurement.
{"formula": "PbMgGe2Cl8", "space_group": "P-1", "property": "one free layer's structure and bands, and the energy to peel it off the crystal", "method": {"name": "r²SCAN+rVV10, with HSE06 for the gap that is marked so", "program": "dft", "known_error": "In our tests its exfoliation energies lay within the wide scatter of measurements for three crystals and 35% under the one measurement for a fourth, the gaps of 11 monolayers were on average a fifth narrower than tunnelling spectra give on a substrate (which itself narrows them), and the ionisation energies of three dichalcogenides were within 0.15 eV of the usual values on a substrate, so that with the narrow gaps their affinities came out 0.4 to 0.6 eV too large, while wide-gap BN's ionisation energy was 1.5 eV too small. Those tests were all without HSE06."}, "notes": ["Energies are for each Å² that the layer has in the crystal.", "The layer's other figures leave out spin–orbit coupling.", "The layer was relaxed with about 14 Å of vacuum between its images, keeping its symmetry, and wasn't tested for distortions or unstable vibrations. Its cell is converged to about 0.3% by its stress, with any steps made between relaxations in fixed cells.", "The space group and the ground state are the bulk crystal's, as are the sizes of the errors in the later notes, though their warnings about the method hold for the layer too.", "The remaining notes are on the crystal's structure and ground state.", "Without spin–orbit coupling, the gap in r²SCAN+rVV10 of a halide of Tl or Pb is typically about 10% too narrow.", "With spin–orbit coupling a gap in r²SCAN+rVV10 is usually too narrow, so it needn't be nearer the real one than the gap without."], "caution": "Some of these results are doubtful; see the notes after them.", "values": {"exfoliation_energy_meV_per_Å2": 17.1, "exfoliation_energy_meV_per_atom": 67, "exfoliation_energy_without_relaxing_the_layer_meV_per_Å2": 21.1, "layer_band_gap_eV": 3.89, "layer_gap_is_direct": true, "layer_valence_top_at": "Γ", "layer_conduction_bottom_at": "Γ", "layer_band_gap_hse06_eV": 4.49, "layer_band_gap_with_spin_orbit_eV": 3.38, "layer_ionisation_energy_eV": 6.91, "layer_electron_affinity_eV": 3.02, "layer_magnetic_order": "none", "layer_thickness_between_outermost_nuclei_Å": 5.55, "layer_strain_when_freed_percent": {"least": -6.4, "greatest": 1.5}, "layer_spacing_in_the_crystal_Å": 6.81, "shortest_contact_between_layers_Å": 3.02}, "structure": {"free_layer": {"layer_group_in_its_standard_setting": "p-1", "cell": {"a": 5.733, "b": 7.863, "gamma": 99.4}, "columns": ["element", "x", "y", "height_Å"], "atoms": [["Pb", 0.0, 0.0, 0.0], ["Mg", 0.0, 0.5, 0.0], ["Ge", 0.4913, 0.7121, -2.773], ["Ge", 0.5087, 0.2879, 2.773], ["Cl", 0.7445, 0.9717, -2.582], ["Cl", 0.7753, 0.5497, -2.163], ["Cl", 0.1905, 0.3113, -1.316], ["Cl", 0.3272, 0.7554, -0.589], ["Cl", 0.6728, 0.2445, 0.589], ["Cl", 0.8095, 0.6887, 1.316], ["Cl", 0.2247, 0.4503, 2.163], ["Cl", 0.2555, 0.0283, 2.582]], "relaxed_in": "r²SCAN+rVV10"}, "bulk_crystal": {"cell": {"a": 5.865, "b": 6.824, "c": 8.005, "alpha": 91.13, "beta": 94.82, "gamma": 93.5}, "sites": [["Pb", "1a", 0, 0, 0], ["Mg", "1b", 0, 0, 0.5], ["Ge", "2i", 0.4761, 0.5793, 0.27], ["Cl", "2i", 0.2095, 0.1903, 0.2989], ["Cl", "2i", 0.2042, 0.6925, 0.4421], ["Cl", "2i", 0.3047, 0.0927, 0.7393], ["Cl", "2i", 0.2635, 0.6466, 0.0187]], "relaxed_in": "r²SCAN+rVV10", "starting_structure": "a calculated one from the Alexandria database"}}, "ground_state": {"method": "r²SCAN+rVV10", "program": "dft", "energy_above_hull_meV_per_atom": 65, "magnetic_order": "none"}, "notes_on_the_results": {"notes": ["Where the edges lie is less sure than the gap, since other valleys may come close.", "In HSE06, by the DFT code, at the same positions and without spin–orbit coupling, the layer's gap is 4.49 eV, direct or nearly so. The crystal's gap in HSE06 is 4.29 eV.", "In the DFT code's r²SCAN+rVV10, the layer's gap is 3.38 eV with spin–orbit coupling and 3.89 eV without.", "The shortest contact between the crystal's layers is Ge–Cl, which may be partly a chemical bond, unlike those in the van der Waals crystals of our tests.", "The remaining notes are on the crystal's structure and ground state.", "The crystal's relaxation moved far from the starting structure."]}, "run_times": {"this_property": ["r²SCAN+rVV10 single point, 14 runs (12 atoms): from 9 s (48 k-points) to 32 s (12 k-points, cell with vacuum) on 4 vCPUs (Intel Xeon), summing to 3.6 min.", "r²SCAN+rVV10 single point (12 atoms, 48 k-points): 7 s on 16 vCPUs (Intel Xeon).", "r²SCAN+rVV10 relaxation in a fixed cell, 8 runs (12 atoms, 12 k-points, cell with vacuum): from 10 s to 18 s (both of those: 6 steps) on 16 vCPUs (Intel Xeon), summing to 1.9 min.", "r²SCAN+rVV10 single point with band energies, 4 runs (12 atoms, 12 k-points, cell with vacuum): from 10 s (bands at 14 k-points) to 25 s (bands at 78 k-points) on 16 vCPUs (Intel Xeon), summing to 63 s.", "HSE06 single point with band energies (12 atoms, 9 k-points, bands at 6 k-points, cell with vacuum): 24 s on 32 vCPUs (Intel Xeon).", "HSE06 single point with band energies (12 atoms, 20 k-points, bands at 5 k-points): 20 s on 16 vCPUs (Intel Xeon).", "r²SCAN+rVV10+SOC single point with band energies, 2 runs (12 atoms, 12 k-points, cell with vacuum): 19 s (with a search for the band edges over many further k-points) and 23 s (bands at 12 k-points) on 16 vCPUs (Intel Xeon).", "Together these used 92 vCPU-minutes."]}}